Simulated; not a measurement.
{"formula": "TiO2", "space_group": "I4_1/amd", "property": "the optical frequencies, with the atoms that move in each", "method": {"name": "lattice dynamics at Γ, starting from the crystal as relaxed in PBE", "program": "our DFT code", "run_in": "PBE", "as_run": ["Our DFT code calculated the vibrations at Γ by perturbation theory in PBE, for the relaxed crystal."], "in_general": "The harmonic frequencies at the zone centre of the primitive cell are calculated in the ground state's own method and magnetic order, for a metal or an insulator. They leave out the longitudinal shift, anharmonicity and the rest of the zone, so they can't show that a crystal is stable. Against 15 or more crystals' measurements, r²SCAN's and HSE06's highest frequency was typically 2 or 3% off, more if soft. Our DFT code gives the force constants, or VASP the forces on displaced atoms, from which our own scripts take them. The scripts impose the crystal's symmetry and the acoustic sum rule, and find the modes."}, "notes": ["Our DFT code calculated the vibrations at Γ by perturbation theory in PBE, for the relaxed crystal."], "values": {"lowest_optical_vibration_at_Γ_in_cm⁻¹": 111, "highest_vibration_at_Γ_without_the_longitudinal_shift_in_cm⁻¹": 599}, "structure": {"origin_choice": 2, "cell": {"a": 3.799, "c": 9.701}, "sites": [["Ti", "4a", 0, 0.75, 0.125], ["O", "8e", 0, 0.25, 0.0815]], "relaxed_in": "PBE", "starting_structure": "a measured one from the Crystallography Open Database"}, "notes_on_the_results": {"notes": ["Optical vibrations at Γ in cm⁻¹, each with the element that has the largest share of its kinetic energy: 111 (×2, 100% Ti), 175 (×2, 100% O), 207 (×2, 60% O), 301 (60% O), 360 (98% Ti), 395 (×2, 99% O), 479 (98% O), 495 (100% O), 521 (100% O), 599 (×2, 100% O). In a polar crystal these are the transverse frequencies.", "Each element's frequency in cm⁻¹, if one of its atoms moved in every primitive cell, all in step, with the other atoms held, as a root mean square over sites and directions: Ti 195 and O 402. That leaves out the forces between an atom and its own copies, the nearest 3.8 Å away, so an atom that moved alone could be far faster. The root mean square of all the frequencies at Γ, with the three acoustic ones as zero, is 347 cm⁻¹."]}, "run_times": {"this_calculation": ["Our DFT code, PBE DFPT Γ-point phonons with their ground state (6 atoms, 200 k-points): 23 s on 4 vCPUs (Intel Xeon)."]}}